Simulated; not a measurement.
{"formula": "Y2MgNiO6", "space_group": "P2_1/c", "property": "electric field gradients and quadrupole couplings", "method": {"name": "r²SCAN+U (U = 2.4 eV on Ni)", "program": "our DFT code", "known_error": "In our tests on 74 crystals, none a known magnet or with a U, 83 quadrupole couplings lay typically 10% from the measured ones, but small ones can be far off, and in four salts with nearly degenerate d orbitals Fe's Mössbauer splittings were mostly 1.6 to 3 times too large."}, "notes": ["The gradients are for atoms at rest. Vzz is the tensor's principal value of largest size. A coupling is the size of eQVzz/h, for the isotope's tabulated quadrupole moment Q (Stone, IAEA, INDC(NDS)-0833, 2021). A site's number counts its element's sites in the structure's order.", "The gradient at Ni is less sure than the known error says. In our repeats of gradients over 0.3 × 10²¹ V/m² that passed our other checks, our DFT code's and VASP's sizes differed by over a quarter at 17 of 48 sites of Ni and 12 of 44 of Ir, against 4% of all others.", "The remaining notes are on the crystal's structure and ground state.", "In a compound of low-spin Fe, Co or Ni without moments, the gap in r²SCAN+U can be too wide as well as too narrow."], "structure": {"cell": {"a": 5.212, "b": 5.481, "c": 9.087, "beta": 124.79}, "sites": [["Y", "4e", 0.2658, 0.0666, 0.7491], ["Mg", "2a", 0, 0, 0], ["Ni", "2d", 0.5, 0, 0.5], ["O", "4e", 0.1627, 0.0312, 0.2606], ["O", "4e", 0.2563, 0.6898, 0.0484], ["O", "4e", 0.3682, 0.212, 0.0531]], "relaxed_in": "r²SCAN+U (U = 2.4 eV on Ni)", "starting_structure": "a calculated one from the Open Quantum Materials Database"}, "values": {"sites": {"Y": {"Vzz_1e21_V_per_m2": -6.96, "asymmetry": 0.13}, "Mg": {"Vzz_1e21_V_per_m2": -0.45, "asymmetry": 0.64, "Vzz_axis": "towards a neighbouring O", "isotope": "25Mg", "quadrupole_coupling_size_MHz": 2.19, "highest_NQR_line_MHz": 0.614}, "Ni": {"Vzz_1e21_V_per_m2": 1.07, "asymmetry": 0.1, "isotope": "61Ni", "quadrupole_coupling_size_MHz": 4.18, "highest_NQR_line_MHz": 2.09}, "O1": {"Vzz_1e21_V_per_m2": 10.6, "asymmetry": 0.12, "isotope": "17O", "quadrupole_coupling_size_MHz": 6.56, "highest_NQR_line_MHz": 1.96}, "O2": {"Vzz_1e21_V_per_m2": 10.5, "asymmetry": 0.2, "isotope": "17O", "quadrupole_coupling_size_MHz": 6.49, "highest_NQR_line_MHz": 1.93}, "O3": {"Vzz_1e21_V_per_m2": 10.9, "asymmetry": 0.25, "isotope": "17O", "quadrupole_coupling_size_MHz": 6.75, "highest_NQR_line_MHz": 2.0}}}, "ground_state": {"method": "r²SCAN+U", "program": "our DFT code", "energy_above_hull_meV_per_atom": 13, "magnetic_order": "none"}, "run_times": {"this_property": ["Our DFT code, r²SCAN+U single point with electric field gradients (20 atoms, 200 k-points): 11 s on 16 vCPUs (AMD EPYC)."]}}